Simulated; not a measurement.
{"formula": "PtTeSe", "space_group": "P3m1", "property": "orbital make-up of the electronic states", "method": {"name": "r²SCAN+rVV10, with Löwdin's projections of the states", "program": "our DFT code", "known_error": "In our tests on 61 crystals, our DFT code and VASP agreed within 0.05 eV on a centre and 1 point on a share nine times in ten, but another choice of orbitals often changes a share by 10 to 60% of itself, and typically moves a centre by 0.1 eV, or by 0.3 for an early metal's d and 0.7 for a metal's p."}, "notes": ["Our DFT code projects the states on free atoms' orbitals, made orthogonal by Löwdin's method, and our own script averages over energy, so counts and shares are approximate.", "A shell's centre is the mean energy of the middle 80% of its filled states, over all its element's atoms, and its marks are the means around their 10% and 90% points. Its count includes its share of the bonds, so a formally empty shell has one too.", "Energies are from the Fermi level, and states are counted down to −12 eV, or −17 for Te 5s, Te 5p and Se 4p. A shell may have gaps between its marks, so its centre is a mean and needn't be a level. Weight in a distant band can pull a mark far out, and the centre too.", "Densities of states are of both spins, and are converged to about 5%, except beside narrow peaks and in dips. Those at the Fermi level are averaged over about 0.1 eV, so beside a steep edge they take in its tail.", "The rest of the states lies in shells that aren't named, such as most elements' outer s, or in no orbital, as between the atoms. Most metals' empty p shells aren't projected on, so their neighbours' counts and shares take in part of that weight.", "These states are calculated without spin–orbit coupling, which would split Pt 5d, Se 4p and Te 5p."], "values": {"filled_shells": {"Pt 5d": {"electrons_per_atom": 8.6, "centre_eV": -4.37, "lower_mark_eV": -6.2, "upper_mark_eV": -2.4}, "Te 5s": {"electrons_per_atom": 1.9, "centre_eV": -12.13, "lower_mark_eV": -13.3, "upper_mark_eV": -6.5}, "Te 5p": {"electrons_per_atom": 3.9, "centre_eV": -4.13, "lower_mark_eV": -6.8, "upper_mark_eV": -1.3}, "Se 4p": {"electrons_per_atom": 4.4, "centre_eV": -3.95, "lower_mark_eV": -6.7, "upper_mark_eV": -1.3}}, "states_at_the_fermi_level_per_eV_per_atom": 0.3, "mean_states_per_eV_per_atom_in_ranges_from_the_fermi_level": {"−1.5 to 0 eV": 0.3, "−0.3 to 0 eV": 0.18, "0 to 0.3 eV": 0.4, "0 to 1.5 eV": 0.56}, "shares_at_the_fermi_level_percent": {"Te 5p": 36, "Pt 5d": 30, "Se 4p": 24, "Te 5s": 2, "the rest": 7}, "states_at_the_fermi_level_per_eV_per_atom_of_its_element": {"Pt 5d": 0.27, "Te 5s": 0.022, "Te 5p": 0.32, "Se 4p": 0.22}}, "structure": {"cell": {"a": 3.905, "c": 5.142}, "sites": [["Pt", "1a", 0, 0, 0], ["Te", "1b", "1/3", "2/3", 0.2698], ["Se", "1c", "2/3", "1/3", 0.7543]], "relaxed_in": "r²SCAN+rVV10", "starting_structure": "a calculated one from the Materials Project"}, "ground_state": {"method": "r²SCAN+rVV10", "program": "our DFT code", "energy_above_hull_meV_per_atom": 14, "magnetic_order": "none"}, "notes_on_the_results": {"notes": ["Within 1.5 eV of the Fermi level the density of states, per eV and atom and averaged over about 0.1 eV, is highest (0.81) at the upper end of that range. Within 1.5 eV of the Fermi level it is lowest (0.15) at −0.25 eV."]}, "run_times": {"this_property": ["Our DFT code, r²SCAN+rVV10 single point with density of states (3 atoms, 847 k-points, 4,693-point k-mesh for the density of states): 29 s on 4 vCPUs (AMD EPYC)."]}}